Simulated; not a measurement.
{"formula": "La3AgSnSe7", "space_group": "P6_3", "property": "spontaneous polarisation and its reversal", "method": {"name": "r²SCAN+rVV10, with a search for a non-polar structure from which the Berry phase could be followed, at 0 K", "program": "The DFT code, with our own scripts for that search", "known_error": "The error of these figures isn't known, since our tests against measurement counted no such run."}, "notes": ["Of five far references that were found, DFT was given only the two that a learned potential, PET-OMat, chose after relaxing each itself. No value here is the potential's.", "References were sought only in the crystal's primitive cell. An antipolar order that needs a larger cell wasn't tried, and could lie far lower, even below the crystal.", "The search can miss a real ferroelectric, as in our tests it did NaNO₂, which reverses by turning its groups.", "The values leave out spin–orbit coupling.", "The remaining notes are on the crystal's structure and ground state.", "r²SCAN+rVV10 puts Cu's and Ag's filled d levels too high, so such a compound's gap is typically 0.6 to 1.1 eV too narrow, and can close."], "caution": "Some of these results are doubtful; see the notes after them.", "structure": {"cell": {"a": 10.839, "c": 6.26}, "sites": [["Ag", "2a", 0, 0, 0], ["La", "6c", 0.1347, 0.3576, 0.4409], ["Sn", "2b", "1/3", "2/3", 0.8586], ["Se", "2b", "1/3", "2/3", 0.2558], ["Se", "6c", 0.0886, 0.5734, 0.6914], ["Se", "6c", 0.1037, 0.2691, 0.9628]], "relaxed_in": "r²SCAN+rVV10", "starting_structure": "a calculated one from the Materials Project"}, "values": {"spontaneous_polarisation_μC_per_cm2": null, "switching_barrier_upper_bound_meV_per_atom": null, "polar_well_depth_upper_bound_meV_per_atom": null, "ideal_switching_field_upper_bound_MV_per_cm": null}, "ground_state": {"method": "r²SCAN+rVV10", "program": "dft", "energy_above_hull_meV_per_atom": 0, "magnetic_order": "none"}, "notes_on_the_results": {"notes": ["This run failed a check, so its figures are only in these notes, as calculated, and aren't given as values. The non-polar structure that was found is so distant that, without a firm path to it, it says little of the polar well.", "No polarisation or barrier is given. The reference is a non-polar structure halfway to the reversed crystal, but it has no gap, or one under 0.15 eV, in r²SCAN+rVV10 (whose gaps are usually too narrow). Each atom is taken straight to a nearby place of its kind in the reversed copy, so routes on which a group turns far, and most on which layers slide, aren't tried.", "Relaxed with its symmetry held, the reference has space group P-1, and came out 123 meV per atom above the crystal.", "With its own axes and origin, it has a = 5.841 Å, b = 10.868 Å, c = 10.951 Å, alpha = 63.66°, beta = 89.79° and gamma = 87.84°, with Ag at 2i (0.2516, 0.4961, 0.9987), La at 2i (0.2356, 0.8495, 0.8355), La at 2i (0.2375, 0.3425, 0.356), La at 2i (0.2654, 0.2948, 0.8193), Sn at 2i (0.1762, 0.9117, 0.3111), Se at 1a (0, 0, 0), Se at 1b (0, 0, 0.5), Se at 1d (0.5, 0, 0), Se at 1h (0.5, 0.5, 0.5), Se at 2i (0.0914, 0.6485, 0.4248), Se at 2i (0.2419, 0.6397, 0.1306), Se at 2i (0.2568, 0.6179, 0.7407), Se at 2i (0.2603, 0.2351, 0.1376) and Se at 2i (0.3891, 0.1359, 0.6456).", "Another reference, in space group P6_3/mmc, lies 158 meV per atom above the crystal. It gives no polarisation, since it has no gap, or one under 0.15 eV, in r²SCAN+rVV10 (whose gaps are usually too narrow).", "The search found only far references, which take a large shear, or a shift of over 1.2 Å for some atom or 0.56 Å as a root mean square. A real crystal may well not switch by so long a route."]}, "run_times": {"this_property": ["The learned potential PET-OMat, screening of polarisation-switching paths (24 atoms, 5 paths): 50 s on 4 vCPUs (AMD EPYC).", "r²SCAN+rVV10 relaxation, 6 runs (24 atoms): from 38 s (112 k-points, 5 steps) to 5.0 min (180 k-points, 7 steps) on 16 vCPUs (Intel Xeon), summing to 11 min.", "r²SCAN+rVV10 single point, 2 runs (24 atoms): 45 s (225 k-points) and 1.8 min (180 k-points) on 16 vCPUs (Intel Xeon).", "Together these used 3.7 vCPU-hours."]}}